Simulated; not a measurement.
{"formula": "SrCu2O3", "space_group": "Cmmm", "property": "band gap", "method": {"name": "HSE06, without phonons or spin–orbit coupling", "program": "dft", "known_error": "In our tests on nine magnetic oxides of copper, HSE06's gap was always wider than the measured one, by 1.4 eV on average."}, "notes": ["Whether the gap is direct is judged in the zone of the magnetic cell, which is 4 times as large as the crystal's primitive cell and folds its bands.", "Excitations within a partly filled d shell can absorb light far below this gap.", "The remaining notes are on the crystal's structure and ground state.", "The measured crystal that matches it was made under high pressure, and may be only metastable at normal pressure.", "r²SCAN can choose the wrong magnetic order, or give one to a crystal that really has none."], "caution": "The crystal's structure or ground state is in some doubt; see the notes after the results.", "values": {"band_gap_eV": 3.21, "gap_type": "indirect", "least_direct_gap_eV": 3.53, "sizes_of_the_largest_moments_within_atomic_spheres_μB": {"Cu": 0.67}}, "structure": {"cell": {"a": 3.919, "b": 11.526, "c": 3.505}, "sites": [["Sr", "2a", 0, 0, 0], ["Cu", "4j", 0, 0.3347, 0.5], ["O", "2c", 0.5, 0, 0.5], ["O", "4j", 0, 0.1703, 0.5]], "relaxed_in": "r²SCAN", "starting_structure": "a calculated one from the Materials Project"}, "ground_state": {"method": "r²SCAN", "program": "dft", "energy_above_hull_meV_per_atom": 8, "band_gap_eV": 1.1, "magnetic_order": "antiferromagnetic"}, "notes_on_the_results": {"notes": ["The remaining notes are on the crystal's structure and ground state.", "The crystal's relaxation began in space group Pmmn with 12 atoms in the primitive cell, and ended within 0.03 Å of the higher symmetry of space group Cmmm."]}, "run_times": {"this_property": ["HSE06 single point with band energies (24 atoms, 24 k-points, bands at 7 k-points, spin-polarised): 7.0 min on 16 vCPUs (AMD EPYC)."]}}